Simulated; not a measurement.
{"material": "amorphous SiO₂/largely crystalline HfO₂ with an oxide layer of 75% Cs and 25% Pb", "family": "dipole layers between amorphous silica and largely crystalline hafnia", "design": {"dopant": "Cs", "codopant": "Pb", "share": 25}, "added_cations_1e14_per_cm2": {"Cs": 5.44, "Pb": 1.81}, "method": "Learned potentials made this structure. NEP89 quenched the two films, and PET-MAD relaxed them, and then, with every mass set to 25 u, melted the middle of the stack at 5000 K, held it at 3200 K for 4.5 ps, cooled it to 1400 K in 9 ps and then to 100 K, and relaxed it. r²SCAN at 500 eV (PAW, Γ point, dipole correction) then relaxed it for up to 12 steps, towards 0.12 eV/Å. Atoms tagged 0 stayed where the potentials put them, and those tagged 2 moved as one body. The undoped stacks' and crystalline oxides' values were calculated beforehand in the DFT code, with the same PAW files. A threshold shift is the vacuum step of a blank, which is the same stack with a layer of HfO₂, less this stack's.", "check_against_measurements": "This method missed its check: for six elements, differences between mean shifts were 0.32 V off, where 0.25 was allowed and predicting no change gives 0.44. That supports a large change's direction, and not its size. The other quantities are unchecked. No measured shift was compared for Cs. No measured shift was compared for Pb.", "limits": "There is no silicon channel, gate metal or fixed charge, and the layer was put at the interface by hand. The potentials have no explicit long-range electrostatics. PET-MAD's energies favour large dipoles more than r²SCAN's do, so it probably exaggerates differences between layers. The slab's free faces can set its gap. The melt's height is fixed by an assumed volume for each oxide, which the added thickness mostly repeats.", "note": "This is one small glass. Its step scatters from glass to glass by 0.6 to 1.2 V, depending on the layer, so only the mean of many is a prediction. A state's shares are as the DFT code divides it among the atoms, and another division would give other shares.", "zero_of_the_shifts": "The blank only adds HfO₂ to HfO₂, which should shift nothing, yet its vacuum step lies 0.26 ± 0.05 V from that of the stack with no layer, for an unknown cause. So the zero of these shifts is unsure by about that much, and those from the blank were mostly more negative than the measured ones.", "threshold_shift_of_all_cells_V": {"mean": -2.036, "standard_error": 0.105, "cells": 127, "mean_from_the_stack_with_no_layer": -1.767}, "r2SCAN": {"vacuum_step_hafnia_less_silica_eV": 3.119, "slab_gap_eV": 1.329, "highest_filled_state_shares": {"O": 0.91, "Si": 0.0, "Hf": 0.04, "Pb": 0.04, "Cs": 0.0}, "lowest_empty_state_shares": {"O": 0.71, "Si": 0.27, "Hf": 0.0, "Pb": 0.0, "Cs": 0.02}, "threshold_shift_V": -4.135, "largest_force_left_eV_per_angstrom": 0.135, "dopants": {"Cs": {"effective_coordination_number": 4.85, "oxygen_bond_angstrom": 2.993, "share_of_its_oxygens_on_Si": 0.59, "share_of_its_oxygens_on_Hf": 0.41}, "Pb": {"effective_coordination_number": 3.96, "oxygen_bond_angstrom": 2.319, "share_of_its_oxygens_on_Si": 0.0, "share_of_its_oxygens_on_Hf": 1.0}}, "Si_O_Si_bridges": 47, "oxygens_on_one_Si": 2, "O_O_bonds": 0}, "structure_from_the_learned_potentials": {"cell_angstrom": [10.5, 10.5, 30.0], "elements": "O Si O O O Si Si Si Si O O Si O O O O Si O O O O O O Si O Si O O O O O Si O O O O Si O O Si O O Si O Si Si O O O Si Si Si Si O Si Si O Si O O O Si Si O O O O O O O O O O Hf O O O Hf Hf Hf O O O Hf O O O O Hf Hf Hf Hf O Hf Hf O O O O O Hf Hf O O O Hf Hf Hf O O O O O O O Hf O O O O O O O Hf O O Hf Hf Hf O O Hf O O O O Hf O O O O O O Hf Pb Cs Cs O O Cs Cs Pb O O O Cs Cs", "tags": "1001110111111100000110001101011101111010101110000101000111010000011100012222111221212111111121221122212122212222111211122112121221112211221122121111111111111", "positions_angstrom": [[5.134, 10.282, 11.94], [4.524, 10.298, 5.695], [1.972, 4.996, 6.241], [3.429, 0.147, 9.69], [2.4, 6.045, 10.377], [5.031, 1.196, 12.862], [3.104, 3.962, 6.811], [8.354, 7.426, 11.116], [5.634, 7.513, 10.013], [1.108, 8.645, 9.895], [8.131, 6.445, 12.398], [1.246, 8.854, 11.498], [3.531, 1.534, 12.096], [7.644, 2.631, 10.057], [4.598, 0.019, 7.333], [3.506, 0.895, 5.032], [0.924, 6.164, 6.706], [7.426, 4.479, 6.088], [9.435, 8.549, 8.405], [0.954, 4.706, 12.255], [7.235, 7.446, 9.952], [1.912, 10.171, 6.636], [0.801, 6.593, 8.275], [9.848, 1.529, 6.039], [1.199, 7.452, 12.294], [7.368, 5.044, 12.194], [3.828, 8.836, 5.471], [8.59, 1.117, 12.05], [4.62, 3.964, 6.144], [5.055, 1.023, 14.405], [4.794, 6.51, 9.066], [0.033, 7.66, 9.192], [3.237, 8.404, 7.989], [6.121, 2.196, 12.189], [5.929, 5.087, 12.97], [3.292, 5.927, 12.89], [3.662, 0.101, 11.299], [7.57, 10.186, 7.288], [8.192, 3.675, 12.485], [2.565, 8.672, 6.515], [0.146, 10.044, 11.814], [9.697, 3.078, 6.446], [7.614, 2.355, 11.679], [5.163, 7.144, 11.533], [4.672, 5.674, 12.101], [2.15, 1.126, 5.915], [9.974, 0.565, 7.352], [9.91, 5.659, 6.322], [6.497, 2.114, 6.675], [3.696, 5.431, 9.586], [7.138, 0.727, 6.105], [9.12, 10.288, 11.286], [8.919, 4.444, 6.794], [8.658, 4.427, 8.412], [4.135, 9.626, 8.618], [7.344, 4.065, 9.321], [5.329, 8.998, 9.476], [1.853, 5.938, 11.983], [6.092, 4.233, 8.29], [2.643, 9.517, 11.924], [2.488, 2.455, 6.81], [8.942, 10.105, 8.17], [6.124, 3.7, 6.747], [1.508, 7.546, 6.032], [8.492, 1.073, 5.26], [7.093, 5.019, 10.584], [8.941, 0.147, 9.711], [9.713, 6.933, 10.385], [3.309, 4.565, 8.276], [6.03, 0.002, 5.159], [0.724, 1.404, 5.182], [4.415, 4.645, 10.84], [3.567, 2.77, 23.15], [5.317, 3.887, 23.432], [0.07, 5.297, 22.95], [5.31, 5.258, 24.901], [2.505, 0.337, 16.378], [7.082, 0.247, 20.798], [7.027, 5.545, 20.761], [7.07, 1.304, 24.541], [7.067, 0.048, 22.959], [0.685, 9.694, 18.971], [1.816, 0.008, 24.913], [5.33, 2.789, 19.452], [7.064, 8.021, 23.142], [5.311, 9.396, 21.381], [1.765, 9.38, 21.315], [1.882, 6.7, 21.172], [1.94, 8.111, 19.693], [3.553, 0.33, 20.822], [1.869, 2.931, 19.583], [0.875, 0.716, 17.467], [3.555, 5.298, 22.95], [8.795, 2.873, 19.829], [8.82, 3.886, 23.434], [8.813, 5.261, 24.902], [1.743, 1.423, 21.021], [3.547, 4.188, 19.277], [8.822, 0.008, 24.911], [5.317, 0.009, 24.914], [5.314, 9.139, 23.442], [3.591, 5.503, 20.823], [3.564, 0.046, 22.958], [3.609, 9.415, 19.373], [0.069, 2.771, 23.152], [3.56, 6.549, 24.535], [1.817, 3.888, 23.438], [0.057, 0.23, 20.786], [0.068, 0.049, 22.954], [0.063, 8.023, 23.145], [5.321, 2.451, 24.961], [1.809, 7.701, 24.965], [8.775, 4.17, 21.361], [3.605, 6.926, 19.218], [5.312, 4.132, 21.22], [3.568, 1.302, 24.541], [6.69, 6.833, 19.108], [8.878, 9.422, 21.111], [6.715, 9.502, 19.239], [1.82, 2.451, 24.968], [5.315, 7.699, 24.963], [10.495, 4.143, 19.395], [10.377, 1.61, 19.205], [7.062, 6.552, 24.53], [8.85, 1.434, 21.227], [7.06, 5.297, 22.946], [5.26, 8.14, 19.786], [8.815, 9.139, 23.438], [0.069, 1.3, 24.542], [1.594, 2.666, 17.548], [0.454, 6.868, 19.101], [0.105, 5.624, 20.78], [7.071, 2.772, 23.148], [8.81, 7.701, 24.962], [5.272, 2.632, 17.451], [1.84, 4.177, 21.276], [1.813, 9.139, 23.438], [3.562, 8.022, 23.151], [5.338, 1.37, 20.988], [7.145, 4.151, 19.283], [1.814, 5.259, 24.912], [8.818, 2.452, 24.968], [7.202, 1.666, 19.296], [0.063, 6.553, 24.535], [3.535, 2.322, 16.15], [0.758, 3.045, 9.887], [3.605, 8.859, 14.852], [8.368, 8.934, 11.705], [10.009, 0.753, 16.194], [0.182, 5.159, 16.782], [7.176, 0.495, 16.609], [8.722, 8.104, 19.067], [3.515, 1.681, 19.313], [8.81, 6.6, 20.754], [5.289, 6.679, 21.209], [5.575, 5.416, 16.9], [0.59, 2.048, 13.883]]}, "structure_after_r2SCAN": {"cell_angstrom": [10.5, 10.5, 30.0], "elements": "O Si O O O Si Si Si Si O O Si O O O O Si O O O O O O Si O Si O O O O O Si O O O O Si O O Si O O Si O Si Si O O O Si Si Si Si O Si Si O Si O O O Si Si O O O O O O O O O O Hf O O O Hf Hf Hf O O O Hf O O O O Hf Hf Hf Hf O Hf Hf O O O O O Hf Hf O O O Hf Hf Hf O O O O O O O Hf O O O O O O O Hf O O Hf Hf Hf O O Hf O O O O Hf O O O O O O Hf Pb Cs Cs O O Cs Cs Pb O O O Cs Cs", "tags": "1001110111111100000110001101011101111010101110000101000111010000011100012222111221212111111121221122212122212222111211122112121221112211221122121111111111111", "positions_angstrom": [[5.142, 10.348, 11.966], [4.524, 10.298, 5.695], [1.972, 4.996, 6.241], [3.446, 0.149, 9.679], [2.41, 6.116, 10.337], [4.994, 1.307, 12.84], [3.104, 3.962, 6.811], [8.356, 7.412, 11.127], [5.629, 7.508, 10.006], [1.082, 8.662, 9.881], [8.112, 6.435, 12.4], [1.244, 8.882, 11.489], [3.49, 1.564, 12.019], [7.685, 2.634, 10.029], [4.598, 0.019, 7.333], [3.506, 0.895, 5.032], [0.924, 6.164, 6.706], [7.426, 4.479, 6.088], [9.435, 8.549, 8.405], [0.901, 4.744, 12.116], [7.231, 7.454, 9.967], [1.912, 10.171, 6.636], [0.801, 6.593, 8.275], [9.848, 1.529, 6.039], [1.138, 7.469, 12.249], [7.331, 5.039, 12.193], [3.828, 8.836, 5.471], [8.535, 1.106, 12.04], [4.62, 3.964, 6.144], [5.06, 1.323, 14.375], [4.809, 6.506, 9.031], [0.024, 7.653, 9.202], [3.237, 8.404, 7.989], [6.06, 2.253, 12.032], [5.892, 5.12, 12.951], [3.225, 5.924, 12.852], [3.681, 0.102, 11.308], [7.57, 10.186, 7.288], [8.155, 3.676, 12.479], [2.565, 8.672, 6.515], [0.155, 10.087, 11.786], [9.697, 3.078, 6.446], [7.591, 2.365, 11.659], [5.115, 7.148, 11.501], [4.623, 5.69, 12.105], [2.15, 1.126, 5.915], [9.974, 0.565, 7.352], [9.91, 5.659, 6.322], [6.497, 2.114, 6.675], [3.692, 5.456, 9.579], [7.138, 0.727, 6.105], [9.114, 10.3, 11.292], [8.919, 4.444, 6.794], [8.658, 4.427, 8.412], [4.135, 9.626, 8.618], [7.351, 4.063, 9.326], [5.341, 8.991, 9.446], [1.82, 5.976, 11.932], [6.092, 4.233, 8.29], [2.666, 9.491, 11.862], [2.488, 2.455, 6.81], [8.942, 10.105, 8.17], [6.124, 3.7, 6.747], [1.508, 7.546, 6.032], [8.492, 1.073, 5.26], [7.079, 5.022, 10.574], [8.931, 0.144, 9.703], [9.691, 6.905, 10.362], [3.309, 4.565, 8.276], [6.03, 0.002, 5.159], [0.724, 1.404, 5.182], [4.384, 4.661, 10.828], [3.581, 3.97, 23.222], [5.331, 5.086, 23.503], [0.084, 6.497, 23.021], [5.324, 6.457, 24.972], [2.439, 1.516, 16.429], [7.088, 1.438, 20.866], [7.043, 6.736, 20.84], [7.084, 2.504, 24.612], [7.082, 1.247, 23.031], [0.707, 10.876, 19.048], [1.83, 1.207, 24.984], [5.323, 3.98, 19.557], [7.078, 9.221, 23.214], [5.324, 10.605, 21.442], [1.784, 10.593, 21.388], [1.893, 7.894, 21.271], [1.948, 9.292, 19.816], [3.566, 1.515, 20.909], [1.88, 4.118, 19.695], [0.841, 1.883, 17.599], [3.569, 6.497, 23.021], [8.811, 4.072, 19.901], [8.835, 5.085, 23.506], [8.828, 6.46, 24.973], [1.755, 2.626, 21.104], [3.543, 5.37, 19.35], [8.836, 1.208, 24.983], [5.332, 1.208, 24.986], [5.329, 10.338, 23.513], [3.6, 6.69, 20.904], [3.578, 1.246, 23.029], [3.624, 10.602, 19.432], [0.084, 3.97, 23.224], [3.575, 7.748, 24.607], [1.832, 5.088, 23.51], [0.066, 1.43, 20.89], [0.083, 1.248, 23.025], [0.077, 9.222, 23.216], [5.335, 3.65, 25.032], [1.824, 8.901, 25.036], [8.797, 5.38, 21.411], [3.603, 8.114, 19.281], [5.327, 5.328, 21.26], [3.582, 2.501, 24.612], [6.677, 8.004, 19.166], [8.891, 10.621, 21.134], [6.696, 10.69, 19.29], [1.834, 3.65, 25.04], [5.329, 8.898, 25.034], [10.52, 5.342, 19.444], [10.404, 2.81, 19.272], [7.076, 7.751, 24.602], [8.863, 2.636, 21.286], [7.074, 6.496, 23.017], [5.273, 9.308, 19.892], [8.829, 10.338, 23.509], [0.083, 2.499, 24.613], [1.638, 3.848, 17.602], [0.475, 8.068, 19.184], [0.107, 6.809, 20.864], [7.085, 3.971, 23.219], [8.825, 8.9, 25.033], [5.249, 3.831, 17.506], [1.847, 5.376, 21.336], [1.827, 10.338, 23.51], [3.577, 9.221, 23.222], [5.345, 2.576, 21.058], [7.167, 5.34, 19.341], [1.828, 6.458, 24.983], [8.832, 3.651, 25.039], [7.207, 2.859, 19.363], [0.077, 7.752, 24.606], [3.469, 3.534, 16.302], [0.983, 2.82, 10.132], [4.124, 10.018, 16.466], [8.406, 8.921, 11.703], [9.979, 1.815, 16.32], [0.702, 6.464, 16.909], [7.196, 1.731, 16.714], [8.745, 9.306, 19.135], [3.523, 2.855, 19.377], [8.814, 7.806, 20.806], [5.299, 7.871, 21.302], [6.172, 6.44, 16.908], [0.819, 2.186, 13.974]]}, "run_times": ["melt and quench of 2 cells with the learned potential PET-MAD, 64 runs (157 atoms): 2,016 to 4,639 s each on 4 vCPUs (AMD EPYC, Intel Xeon).", "r²SCAN relaxation, 127 runs (157 atoms): 111 to 1,214 s each on 16 vCPUs (AMD EPYC, Intel Xeon).", "HSE06 single point, 4 runs (157 atoms): 427 to 659 s each on 16 vCPUs (AMD EPYC)."]}